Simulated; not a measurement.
{"formula": "Na3MoO4Cl", "space_group": "P4/nmm", "property": "the gap's shift by zero-point motion and by warming, and its slope", "method": {"name": "the gap with temperature, starting from the crystal as relaxed in r²SCAN", "program": "VASP 6.6.1; our DFT code; the learned potential PET-OMAD; the learned potential PET-MAD", "settings": {"functional": "r2SCAN"}, "run_in": "r²SCAN", "by_quantity": ["band gap: r²SCAN's gap plus its shift to 300 K, by r²SCAN's harmonic phonons, and in part a learned potential's expansion of a structure that it relaxed and DFT didn't", "slope of the gap with temperature, zero-point shift of the gap: r²SCAN's harmonic phonons, and in part a learned potential's expansion of a structure that it relaxed and DFT didn't"], "in_general": "Second-order perturbation theory (Allen, Heine and Cardona, non-adiabatic) shifts the ground state's band edges by PBEsol's or r²SCAN's harmonic phonons, corrected for long polar waves. Thermal expansion comes from a learned potential, which relaxes the crystal itself, and its effect from the ground state's method. Anharmonicity, spin–orbit coupling and excitons are omitted. PBE's zero-point shifts mostly lie within 25% of measured ones (Miglio and others, 2020), and slopes are usually too gentle. A run that names no functional takes r²SCAN where the tool allows that for the crystal, and otherwise PBEsol. In our tests on 15 crystals, r²SCAN's zero-point shifts were 40% over measured ones at the median. PBEsol's shifts are ABINIT's or Quantum ESPRESSO 7.5's, with our own pseudopotentials. r²SCAN's are VASP's, from displaced supercells. Our scripts join the sums and work out α, the expansion, supercells' force constants and, outside ABINIT, the longest waves."}, "caution": "Some of these results are doubtful; see the notes after them.", "values": {"zero-point_shift_of_the_gap_with_r²SCAN's_phonons_in_meV": -865, "shift_of_the_gap_at_300_K_from_the_static_crystal's_with_r²SCAN's_phonons_in_meV": -1174, "change_of_the_gap_with_temperature_near_300_K_with_r²SCAN's_phonons_in_meV/K": -1.699, "change_of_the_gap_with_temperature_near_300_K_at_a_fixed_lattice_with_r²SCAN's_phonons_in_meV/K": -1.712, "zero-point_shift_of_the_gap_at_a_fixed_lattice_with_r²SCAN's_phonons_in_meV": -868, "shift_of_the_gap_at_300_K_at_a_fixed_lattice_with_r²SCAN's_phonons_in_meV": -1180, "band_gap_at_300_K_with_r²SCAN's_phonons_in_eV": 3.62, "Fröhlich_coupling_α_of_the_more_strongly_coupled_carrier_with_r²SCAN's_phonons": 15.3}, "structure": {"origin_choice": 2, "cell": {"a": 7.456, "c": 5.304}, "sites": [["Na", "2c", 0.25, 0.25, 0.3566], ["Na", "4d", 0, 0, 0], ["Mo", "2b", 0.75, 0.25, 0.5], ["O", "8i", 0.25, 0.5602, 0.299], ["Cl", "2c", 0.25, 0.25, 0.8415]], "relaxed_in": "r²SCAN", "starting_structure": "a measured one from the Crystallography Open Database"}, "notes_on_the_results": {"notes": ["The gap with temperature, by the non-adiabatic theory of Allen, Heine and Cardona in VASP, with r²SCAN's electrons and harmonic phonons in the ground state's own cell. Between the ground state's band edges this calculation has a gap of 4.76 eV.", "At a fixed lattice, zero-point motion moves the valence edge (at Z) by +478 meV and the conduction edge (at Γ) by −390, and so the gap by −868. At 300 K these are +654, −526 and −1180 meV.", "For comparison, the long-range field of polar phonons alone would bind a hole by 647 meV (α = 15, with ⟨√m⟩² = 14 electron masses), and an electron by 283 meV (α = 6.7, with ⟨√m⟩² = 2.7 electron masses). That is Fröhlich's αħω, with ε∞ = 2.6, ε₀ = 5.9 and a mean polar phonon of 42 meV. The Born charges and ε∞ are by perturbation theory in our DFT code, with r²SCAN.", "The phonons' mean energy is 37 meV. The atoms' root mean square displacements along one axis at 0 and 300 K are, in pm: O 6.8 and 12.5; Na 6.8 and 12.4; Cl 5.9 and 11.8; Mo 3.8 and 8.9.", "The thermal expansion is by the quasi-harmonic approximation to first order, in the learned potential PET-OMAD, on a structure that the potential relaxed and DFT didn't. Put on the ground state's own cell, it changes the volume by +1.28% at 0 K and +3.28% at 300 K, by which temperature it has changed a by +1.45% and c by +0.34%. In r²SCAN that moves the gap by +2 and +6 meV, with a slope of +0.012 meV/K near 300 K. A second learned potential, PET-MAD, gives its own expansion, likewise of a structure that it relaxed, by which the gap in r²SCAN moves by +1 and +3 meV, with a slope of +0.008 meV/K. Such potentials' expansions are typically 10 to 20% off measurement, and they often err on which axis expands more.", "In all, the gap lies −865 meV from the static crystal's at 0 K, and −1174 meV at 300 K. Near 300 K it changes by −1.699 meV/K: −1.712 by vibrations and +0.012 by expansion. With r²SCAN's static gap of 4.80 eV, that leaves 3.62 eV at 300 K.", "The phonons were calculated in one supercell, of 72 atoms and with one wave vector for its electrons, and interpolated to a mesh of 10×10×16, with a correction for longer polar waves. Halving that mesh moves the shifts at 0 and 300 K by 5 and 10 meV, and the slope by 0.02 meV/K. Another valley lies close to the valence edge, and may shift differently. A hole couples so strongly that it may well trap itself, which this theory leaves out. An electron couples so strongly that it may well trap itself, which this theory leaves out. The sum's broadening, of 20 meV, makes the polar phonons' part of the slope a tenth or two too steep."], "on_the_method": {"caveats": ["Another valley lies close to the valence edge, and may shift differently. A hole couples so strongly that it may well trap itself, which this theory leaves out. An electron couples so strongly that it may well trap itself, which this theory leaves out.", "A second learned potential, PET-MAD, gives its own expansion, likewise of a structure that it relaxed, by which the gap in r²SCAN moves by +1 and +3 meV, with a slope of +0.008 meV/K. Such potentials' expansions are typically 10 to 20% off measurement, and they often err on which axis expands more."]}}, "run_times": {"this_calculation": ["Our DFT code, r²SCAN single point, 8 runs (18 atoms): from 5 s (45 k-points) to 15 s (175 k-points) on 4 vCPUs (AMD EPYC), summing to 84 s.", "Our DFT code, r²SCAN DFPT permittivity and Born charges with their ground state (18 atoms, 45 k-points, further k-points of its own for the field's response): 10 s on 16 vCPUs (Intel Xeon).", "The learned potential PET-OMAD, relaxation, and quasi-harmonic phonons in supercells (18-atom unit cell): 2.8 min on 4 vCPUs (AMD EPYC).", "Our DFT code, r²SCAN single point with band energies, 9 runs (18 atoms, 45 k-points): from 8 s (bands at 16 k-points) to 15 s (bands at 32 k-points) on 4 vCPUs (AMD EPYC), summing to 1.8 min.", "The learned potential PET-MAD, relaxation, and quasi-harmonic phonons in supercells (18-atom unit cell): 3.5 min on 4 vCPUs (AMD EPYC)."]}}